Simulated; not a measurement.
{"material": "amorphous Sc₀.₈Pr₀.₂O₁.₅ on GaN", "family": "amorphous insulators on GaN and silicon carbide", "design": {"channel": "GaN", "host": "Sc", "guest": "Pr", "share": 0.2, "nitrogen": 0}, "what": "one periodic stack of amorphous Sc₀.₈Pr₀.₂O₁.₅ and GaN(0001), with two interfaces", "formula": "Ga120Pr9Sc35H18N120O75", "method": "Quenched from the melt with the learned potential PET-MAD, and partly relaxed in r²SCAN (our DFT code) with the channel's inner planes held. The barriers use this stack's line-up, HSE06 edges for the channel, and dielectric-dependent PBE0 edges for the vibrating glass. The channel is two mirrored halves, whose backs are capped with hydrogen and face each other across a gap.", "check_against_measurements": {"summary": "Barriers for holes were compared with 18 photoemission values from three groups, mostly of simple oxides on GaN. A change of insulator within one group's values was 0.63 eV off, against 1.03 eV for predicting no change, but among the metal oxides alone it was hardly better than predicting no change. Barriers for electrons failed the same check (1.6 eV off, no better than no change), and oxynitrides, the interface's own dipole and the other properties are unchecked.", "properties": {"barrier for holes": {"bar": "missed, with an error in a change of 0.63 eV, where 0.5 was allowed and predicting no change gives 1.03", "least_change_taken_as_resolved": "0.65 eV"}}, "failed": {"barrier for electrons": "an error in a change of 1.63 eV, against a bar of 0.50 and 1.60 for predicting no change"}}, "known_limit": "Against 12 measured cases on GaN and SiC, ten of this method's conduction edges were within about 0.8 eV, as often high as low. MgO's was about 3 eV too low, and that of an oxide of Al and Ti 1.5 eV too high. So a change in the barrier for electrons between insulators was no better than predicting none. Where our DFT code holds a lanthanide's 4f shell in the core, it uses pslibrary's PAW files with an added f projector. That projector was set by agreement with VASP, so a repeat in VASP isn't wholly independent.", "caveats": ["The learned potential treated Pr as La. DFT has Pr with its 4f shell in the core, so the edges leave out any 4f levels.", "By our own rule, a cell is partly crystallised if its cations' strongest Bragg peak is over half a perfect crystal's. Glassy ones have 0.15 to 0.4 of it, and some lie between.", "The hybrid's gaps of these glasses can miss those of real films by about 2 eV either way. Silica's is 9.9 eV against a measured 8.9 (Afanas'ev and Stesmans, 2000), and MgO's barriers on GaN are 2.3 eV for holes and 0.1 for electrons, against a measured 1.2 and 2.8 (Supardan and colleagues, 2019)."], "quench_ps": 13.8, "partly_crystallised": false, "strongest_bragg_peak_of_the_cations": 0.255, "barriers_ev": {"electrons": 1.364, "holes": 1.191}, "r2scan_gap_at_one_k_point_ev": 1.848, "largest_force_left_ev_angstrom": 0.188, "structure_from_learned_potential": {"lattice_angstrom": [[9.567, 5.524, 0.0], [-9.567, 5.524, 0.0], [0.0, 0.0, 46.552]], "sites_fractional": [["Ga", 0.9965, 0.4987, 0.6038], ["Ga", 0.1659, 0.8333, 0.5943], ["Ga", 0.9982, 0.0022, 0.6045], ["Ga", 0.1658, 0.335, 0.603], ["Ga", 0.3388, 0.6632, 0.6036], ["Ga", 0.3308, 0.1683, 0.6011], ["Ga", 0.4974, 0.4949, 0.6015], ["Ga", 0.6676, 0.8365, 0.6036], ["Ga", 0.4947, 0.9925, 0.6048], ["Ga", 0.6644, 0.3317, 0.6018], ["Ga", 0.8292, 0.667, 0.6043], ["Ga", 0.8321, 0.1678, 0.6036], ["N", 0.1676, 0.6651, 0.59], ["N", 0.3331, 0.0002, 0.5881], ["N", 0.1626, 0.1656, 0.5889], ["N", 0.3312, 0.4971, 0.5881], ["N", 0.5001, 0.8331, 0.5892], ["N", 0.4989, 0.3294, 0.5873], ["N", 0.6664, 0.6689, 0.5892], ["N", 0.8343, 0.0018, 0.5892], ["N", 0.6621, 0.1613, 0.5897], ["N", 0.8318, 0.5021, 0.5894], ["N", 0.9975, 0.8338, 0.5897], ["N", 0.9981, 0.3347, 0.5889], ["Ga", 0.167, 0.6638, 0.5466], ["Ga", 0.3361, 0.0023, 0.5459], ["Ga", 0.1657, 0.1666, 0.5471], ["Ga", 0.333, 0.4992, 0.5468], ["Ga", 0.5005, 0.8337, 0.5474], ["Ga", 0.5003, 0.3333, 0.5462], ["Ga", 0.6665, 0.6673, 0.5474], ["Ga", 0.8332, 0.0004, 0.5474], ["Ga", 0.6662, 0.1656, 0.5476], ["Ga", 0.8332, 0.5004, 0.5473], ["Ga", 0.9971, 0.8336, 0.5465], ["Ga", 0.9996, 0.333, 0.5473], ["N", 0.0, 0.5, 0.5332], ["N", 0.1667, 0.8333, 0.5332], ["N", 0.0, 0.0, 0.5332], ["N", 0.1667, 0.3333, 0.5332], ["N", 0.3333, 0.6667, 0.5332], ["N", 0.3333, 0.1667, 0.5332], ["N", 0.5, 0.5, 0.5332], ["N", 0.6667, 0.8333, 0.5332], ["N", 0.5, 0.0, 0.5332], ["N", 0.6667, 0.3333, 0.5332], ["N", 0.8333, 0.6667, 0.5332], ["N", 0.8333, 0.1667, 0.5332], ["Ga", 0.0, 0.5, 0.4911], ["Ga", 0.1667, 0.8333, 0.4911], ["Ga", 0.0, 0.0, 0.4911], ["Ga", 0.1667, 0.3333, 0.4911], ["Ga", 0.3333, 0.6667, 0.4911], ["Ga", 0.3333, 0.1667, 0.4911], ["Ga", 0.5, 0.5, 0.4911], ["Ga", 0.6667, 0.8333, 0.4911], ["Ga", 0.5, 0.0, 0.4911], ["Ga", 0.6667, 0.3333, 0.4911], ["Ga", 0.8333, 0.6667, 0.4911], ["Ga", 0.8333, 0.1667, 0.4911], ["N", 0.1667, 0.6667, 0.4774], ["N", 0.3333, 1.0, 0.4774], ["N", 0.1667, 0.1667, 0.4774], ["N", 0.3333, 0.5, 0.4774], ["N", 0.5, 0.8333, 0.4774], ["N", 0.5, 0.3333, 0.4774], ["N", 0.6667, 0.6667, 0.4774], ["N", 0.8333, 1.0, 0.4774], ["N", 0.6667, 0.1667, 0.4774], ["N", 0.8333, 0.5, 0.4774], ["N", 0.0, 0.8333, 0.4774], ["N", 1.0, 0.3333, 0.4774], ["Ga", 0.1667, 0.6667, 0.4353], ["Ga", 0.3333, 1.0, 0.4353], ["Ga", 0.1667, 0.1667, 0.4353], ["Ga", 0.3333, 0.5, 0.4353], ["Ga", 0.5, 0.8333, 0.4353], ["Ga", 0.5, 0.3333, 0.4353], ["Ga", 0.6667, 0.6667, 0.4353], ["Ga", 0.8333, 1.0, 0.4353], ["Ga", 0.6667, 0.1667, 0.4353], ["Ga", 0.8333, 0.5, 0.4353], ["Ga", 0.0, 0.8333, 0.4353], ["Ga", 1.0, 0.3333, 0.4353], ["N", 0.0, 0.5, 0.4216], ["N", 0.1667, 0.8333, 0.4216], ["N", 0.0, 0.0, 0.4216], ["N", 0.1667, 0.3333, 0.4216], ["N", 0.3333, 0.6667, 0.4216], ["N", 0.3333, 0.1667, 0.4216], ["N", 0.5, 0.5, 0.4216], ["N", 0.6667, 0.8333, 0.4216], ["N", 0.5, 0.0, 0.4216], ["N", 0.6667, 0.3333, 0.4216], ["N", 0.8333, 0.6667, 0.4216], ["N", 0.8333, 0.1667, 0.4216], ["Ga", 0.0, 0.5, 0.3796], ["Ga", 0.1667, 0.8333, 0.3796], ["Ga", 0.0, 0.0, 0.3796], ["Ga", 0.1667, 0.3333, 0.3796], ["Ga", 0.3333, 0.6667, 0.3796], ["Ga", 0.3333, 0.1667, 0.3796], ["Ga", 0.5, 0.5, 0.3796], ["Ga", 0.6667, 0.8333, 0.3796], ["Ga", 0.5, 0.0, 0.3796], ["Ga", 0.6667, 0.3333, 0.3796], ["Ga", 0.8333, 0.6667, 0.3796], ["Ga", 0.8333, 0.1667, 0.3796], ["N", 0.1667, 0.6667, 0.3658], ["N", 0.3333, 1.0, 0.3658], ["N", 0.1667, 0.1667, 0.3658], ["N", 0.3333, 0.5, 0.3658], ["N", 0.5, 0.8333, 0.3658], ["N", 0.5, 0.3333, 0.3658], ["N", 0.6667, 0.6667, 0.3658], ["N", 0.8333, 1.0, 0.3658], ["N", 0.6667, 0.1667, 0.3658], ["N", 0.8333, 0.5, 0.3658], ["N", 0.0, 0.8333, 0.3658], ["N", 1.0, 0.3333, 0.3658], ["H", 0.3333, 1.0, 0.3439], ["H", 0.1667, 0.1667, 0.3439], ["H", 0.3333, 0.5, 0.3439], ["H", 0.5, 0.8333, 0.3439], ["H", 0.6667, 0.6667, 0.3439], ["H", 0.6667, 0.1667, 0.3439], ["H", 0.8333, 0.5, 0.3439], ["H", 0.0, 0.8333, 0.3439], ["H", 1.0, 0.3333, 0.3439], ["Ga", 0.0049, 0.501, 1.0], ["Ga", 0.1682, 0.8349, 0.0014], ["Ga", 0.0034, 0.0014, 0.9998], ["Ga", 0.1696, 0.3349, 0.0002], ["Ga", 0.3372, 0.6698, 0.0032], ["Ga", 0.3359, 0.1692, 0.0006], ["Ga", 0.5023, 0.5013, 0.9987], ["Ga", 0.6694, 0.8324, 0.9996], ["Ga", 0.5044, 0.0044, 0.0006], ["Ga", 0.6761, 0.3408, 0.0005], ["Ga", 0.8389, 0.6683, 0.0003], ["Ga", 0.8329, 0.1632, 0.0013], ["N", 0.1677, 0.6676, 0.0146], ["N", 0.336, 0.0023, 0.0141], ["N", 0.1692, 0.1688, 0.0138], ["N", 0.3357, 0.5002, 0.0139], ["N", 0.5067, 0.8389, 0.0142], ["N", 0.5048, 0.3364, 0.0134], ["N", 0.6699, 0.6661, 0.0135], ["N", 0.8357, 0.9981, 0.0141], ["N", 0.6697, 0.1702, 0.014], ["N", 0.8405, 0.5041, 0.0143], ["N", 0.0023, 0.8353, 0.0142], ["N", 0.0016, 0.3322, 0.0137], ["Ga", 0.1661, 0.6665, 0.0563], ["Ga", 0.3338, 0.0004, 0.056], ["Ga", 0.1668, 0.1668, 0.0558], ["Ga", 0.3339, 0.4993, 0.0559], ["Ga", 0.5019, 0.8348, 0.0561], ["Ga", 0.5008, 0.3342, 0.0555], ["Ga", 0.667, 0.6664, 0.0554], ["Ga", 0.8336, 0.9993, 0.0558], ["Ga", 0.667, 0.1672, 0.056], ["Ga", 0.8344, 0.5007, 0.056], ["Ga", 1.0, 0.8336, 0.0559], ["Ga", 0.0004, 0.3334, 0.0557], ["N", 0.0, 0.5, 0.0695], ["N", 0.1667, 0.8333, 0.0695], ["N", 0.0, 0.0, 0.0695], ["N", 0.1667, 0.3333, 0.0695], ["N", 0.3333, 0.6667, 0.0695], ["N", 0.3333, 0.1667, 0.0695], ["N", 0.5, 0.5, 0.0695], ["N", 0.6667, 0.8333, 0.0695], ["N", 0.5, 0.0, 0.0695], ["N", 0.6667, 0.3333, 0.0695], ["N", 0.8333, 0.6667, 0.0695], ["N", 0.8333, 0.1667, 0.0695], ["Ga", 0.0, 0.5, 0.1116], ["Ga", 0.1667, 0.8333, 0.1116], ["Ga", 0.0, 0.0, 0.1116], ["Ga", 0.1667, 0.3333, 0.1116], ["Ga", 0.3333, 0.6667, 0.1116], ["Ga", 0.3333, 0.1667, 0.1116], ["Ga", 0.5, 0.5, 0.1116], ["Ga", 0.6667, 0.8333, 0.1116], ["Ga", 0.5, 0.0, 0.1116], ["Ga", 0.6667, 0.3333, 0.1116], ["Ga", 0.8333, 0.6667, 0.1116], ["Ga", 0.8333, 0.1667, 0.1116], ["N", 0.1667, 0.6667, 0.1253], ["N", 0.3333, 1.0, 0.1253], ["N", 0.1667, 0.1667, 0.1253], ["N", 0.3333, 0.5, 0.1253], ["N", 0.5, 0.8333, 0.1253], ["N", 0.5, 0.3333, 0.1253], ["N", 0.6667, 0.6667, 0.1253], ["N", 0.8333, 1.0, 0.1253], ["N", 0.6667, 0.1667, 0.1253], ["N", 0.8333, 0.5, 0.1253], ["N", 0.0, 0.8333, 0.1253], ["N", 1.0, 0.3333, 0.1253], ["Ga", 0.1667, 0.6667, 0.1674], ["Ga", 0.3333, 1.0, 0.1674], ["Ga", 0.1667, 0.1667, 0.1674], ["Ga", 0.3333, 0.5, 0.1674], ["Ga", 0.5, 0.8333, 0.1674], ["Ga", 0.5, 0.3333, 0.1674], ["Ga", 0.6667, 0.6667, 0.1674], ["Ga", 0.8333, 1.0, 0.1674], ["Ga", 0.6667, 0.1667, 0.1674], ["Ga", 0.8333, 0.5, 0.1674], ["Ga", 0.0, 0.8333, 0.1674], ["Ga", 1.0, 0.3333, 0.1674], ["N", 0.0, 0.5, 0.1811], ["N", 0.1667, 0.8333, 0.1811], ["N", 0.0, 0.0, 0.1811], ["N", 0.1667, 0.3333, 0.1811], ["N", 0.3333, 0.6667, 0.1811], ["N", 0.3333, 0.1667, 0.1811], ["N", 0.5, 0.5, 0.1811], ["N", 0.6667, 0.8333, 0.1811], ["N", 0.5, 0.0, 0.1811], ["N", 0.6667, 0.3333, 0.1811], ["N", 0.8333, 0.6667, 0.1811], ["N", 0.8333, 0.1667, 0.1811], ["Ga", 0.0, 0.5, 0.2232], ["Ga", 0.1667, 0.8333, 0.2232], ["Ga", 0.0, 0.0, 0.2232], ["Ga", 0.1667, 0.3333, 0.2232], ["Ga", 0.3333, 0.6667, 0.2232], ["Ga", 0.3333, 0.1667, 0.2232], ["Ga", 0.5, 0.5, 0.2232], ["Ga", 0.6667, 0.8333, 0.2232], ["Ga", 0.5, 0.0, 0.2232], ["Ga", 0.6667, 0.3333, 0.2232], ["Ga", 0.8333, 0.6667, 0.2232], ["Ga", 0.8333, 0.1667, 0.2232], ["N", 0.1667, 0.6667, 0.2369], ["N", 0.3333, 1.0, 0.2369], ["N", 0.1667, 0.1667, 0.2369], ["N", 0.3333, 0.5, 0.2369], ["N", 0.5, 0.8333, 0.2369], ["N", 0.5, 0.3333, 0.2369], ["N", 0.6667, 0.6667, 0.2369], ["N", 0.8333, 1.0, 0.2369], ["N", 0.6667, 0.1667, 0.2369], ["N", 0.8333, 0.5, 0.2369], ["N", 0.0, 0.8333, 0.2369], ["N", 1.0, 0.3333, 0.2369], ["H", 0.3333, 1.0, 0.2588], ["H", 0.1667, 0.1667, 0.2588], ["H", 0.3333, 0.5, 0.2588], ["H", 0.5, 0.8333, 0.2588], ["H", 0.6667, 0.6667, 0.2588], ["H", 0.6667, 0.1667, 0.2588], ["H", 0.8333, 0.5, 0.2588], ["H", 0.0, 0.8333, 0.2588], ["H", 1.0, 0.3333, 0.2588], ["O", 0.7483, 0.9224, 0.7636], ["Pr", 0.9395, 0.0707, 0.7319], ["O", 0.8527, 0.8707, 0.6986], ["Pr", 0.2276, 0.3173, 0.8482], ["O", 0.4585, 0.4851, 0.7414], ["O", 0.0067, 0.6762, 0.6887], ["O", 0.6798, 0.2428, 0.8051], ["O", 0.9554, 0.572, 0.7531], ["O", 0.9849, 0.492, 0.6432], ["O", 0.434, 0.2952, 0.8554], ["O", 0.7226, 0.034, 0.7065], ["O", 0.005, 0.6802, 0.9086], ["O", 0.6504, 0.3256, 0.7472], ["O", 0.8493, 0.8563, 0.8588], ["Sc", 0.1853, 0.7299, 0.8768], ["O", 0.1674, 0.3339, 0.9594], ["O", 0.3046, 0.3354, 0.9017], ["Sc", 0.1849, 0.1832, 0.6657], ["O", 0.6834, 0.8535, 0.6432], ["Pr", 0.899, 0.746, 0.7631], ["O", 0.6826, 0.8266, 0.9599], ["O", 0.7921, 0.5455, 0.7996], ["O", 0.5403, 0.6276, 0.9045], ["O", 0.8548, 0.8394, 0.9141], ["O", 0.886, 0.3512, 0.9096], ["Sc", 0.0204, 0.8383, 0.9361], ["Sc", 0.8086, 0.3945, 0.7742], ["O", 0.331, 0.8663, 0.7253], ["O", 0.0076, 0.4463, 0.8039], ["Sc", 0.282, 0.0228, 0.7213], ["O", 0.3625, 0.1932, 0.7485], ["O", 0.1517, 0.3234, 0.6424], ["Pr", 0.5304, 0.8252, 0.74], ["Sc", 0.8199, 0.012, 0.6676], ["O", 0.3442, 0.1843, 0.9607], ["O", 0.3251, 0.9976, 0.7956], ["Sc", 0.7336, 0.0765, 0.7875], ["O", 0.1568, 0.0162, 0.9081], ["O", 0.6365, 0.5662, 0.8562], ["Sc", 0.0513, 0.3248, 0.7784], ["O", 0.9829, 0.8813, 0.8033], ["O", 0.5031, 0.4771, 0.6393], ["O", 0.8282, 0.1435, 0.9617], ["O", 0.1342, 0.726, 0.8034], ["Sc", 0.8061, 0.4913, 0.6643], ["O", 0.6625, 0.3229, 0.6416], ["Sc", 0.1602, 0.9076, 0.8246], ["Sc", 0.3471, 0.349, 0.7705], ["Pr", 0.8081, 0.2152, 0.8694], ["O", 0.9962, 0.9974, 0.6447], ["O", 0.4549, 0.9803, 0.6439], ["Pr", 0.5861, 0.6404, 0.6692], ["O", 0.0009, 0.4802, 0.9605], ["O", 0.8408, 0.3568, 0.695], ["O", 0.4768, 0.3327, 0.7982], ["O", 0.3435, 0.6895, 0.9643], ["O", 0.5054, 0.5223, 0.9594], ["O", 0.7188, 0.9803, 0.827], ["Sc", 0.9779, 0.8382, 0.6739], ["O", 0.8419, 0.1717, 0.6433], ["Sc", 0.0015, 0.3386, 0.6652], ["O", 0.4952, 0.2132, 0.9033], ["Sc", 0.8647, 0.5024, 0.9331], ["Sc", 0.9769, 0.3022, 0.9411], ["O", 0.3519, 0.7208, 0.7769], ["Sc", 0.2896, 0.4524, 0.7135], ["Sc", 0.2531, 0.8339, 0.7685], ["O", 0.295, 0.925, 0.8611], ["O", 0.5759, 0.0484, 0.7597], ["O", 0.1644, 0.0042, 0.6886], ["O", 0.2276, 0.6018, 0.8516], ["O", 0.8373, 0.6742, 0.6444], ["Sc", 0.4895, 0.1626, 0.6582], ["Sc", 0.1846, 0.1779, 0.9361], ["O", 0.6915, 0.3528, 0.9606], ["Sc", 0.9512, 0.5732, 0.8244], ["Pr", 0.3343, 0.5421, 0.9286], ["Sc", 0.6261, 0.4121, 0.8284], ["O", 0.8614, 0.2516, 0.7552], ["O", 0.6729, 0.5002, 0.6937], ["Sc", 0.3235, 0.1018, 0.8772], ["O", 0.3589, 0.6619, 0.6421], ["O", 0.0112, 0.1795, 0.6889], ["Sc", 0.3357, 0.8384, 0.9442], ["O", 0.9574, 0.1396, 0.7932], ["O", 0.5014, 0.1636, 0.7012], ["Sc", 0.8389, 0.6526, 0.8757], ["O", 0.0001, 0.153, 0.9163], ["O", 0.4224, 0.6633, 0.7022], ["O", 0.0221, 0.7315, 0.8528], ["O", 0.1512, 0.0711, 0.85], ["Sc", 0.4948, 0.1708, 0.7791], ["O", 0.8072, 0.4551, 0.8547], ["O", 0.3403, 0.3283, 0.6932], ["Sc", 0.6802, 0.6598, 0.9379], ["Sc", 0.9923, 0.0154, 0.8839], ["Sc", 0.5192, 0.1989, 0.9439], ["Sc", 0.9136, 0.9952, 0.8235], ["Sc", 0.6902, 0.1886, 0.7211], ["O", 0.2437, 0.4162, 0.8022], ["Sc", 0.9893, 0.5287, 0.7142], ["O", 0.1164, 0.8913, 0.7486], ["O", 0.8545, 0.6686, 0.9599], ["O", 0.3247, 0.1605, 0.6405], ["Sc", 0.5232, 0.4243, 0.8901], ["Sc", 0.519, 0.3577, 0.7179], ["O", 0.9838, 0.1688, 0.8567], ["Pr", 0.6237, 0.8026, 0.8666], ["O", 0.1391, 0.4969, 0.6979], ["O", 0.1657, 0.3143, 0.7465], ["O", 0.3188, 0.7438, 0.9079], ["O", 0.4952, 0.0171, 0.9602], ["Pr", 0.2851, 0.7382, 0.676], ["O", 0.7153, 0.5249, 0.9105], ["O", 0.0179, 0.0037, 0.9601], ["Sc", 0.8112, 0.9871, 0.9345], ["O", 0.7226, 0.998, 0.8955], ["O", 0.1717, 0.8381, 0.9614], ["Sc", 0.2278, 0.6006, 0.8086]]}, "structure_after_r2scan": {"lattice_angstrom": [[9.567, 5.524, 0.0], [-9.567, 5.524, 0.0], [0.0, 0.0, 46.552]], "sites_fractional": [["Ga", 0.9914, 0.4961, 0.6037], ["Ga", 0.1645, 0.8324, 0.5952], ["Ga", 0.9953, 0.001, 0.604], ["Ga", 0.1623, 0.3342, 0.603], ["Ga", 0.3363, 0.6618, 0.6046], ["Ga", 0.327, 0.1679, 0.6009], ["Ga", 0.4962, 0.4952, 0.6018], ["Ga", 0.6643, 0.8346, 0.6032], ["Ga", 0.4906, 0.9908, 0.6049], ["Ga", 0.6589, 0.3279, 0.6014], ["Ga", 0.8258, 0.6655, 0.604], ["Ga", 0.8288, 0.166, 0.6033], ["N", 0.1645, 0.6632, 0.5903], ["N", 0.3305, 0.0001, 0.5881], ["N", 0.1594, 0.1654, 0.5887], ["N", 0.3292, 0.4964, 0.5885], ["N", 0.4965, 0.8316, 0.5893], ["N", 0.4954, 0.3287, 0.5872], ["N", 0.6643, 0.6684, 0.5888], ["N", 0.8312, 0.0005, 0.589], ["N", 0.6586, 0.159, 0.5896], ["N", 0.8269, 0.4994, 0.5893], ["N", 0.9958, 0.8324, 0.5897], ["N", 0.9948, 0.3332, 0.5888], ["Ga", 0.1668, 0.6638, 0.547], ["Ga", 0.3356, 0.0021, 0.5462], ["Ga", 0.1653, 0.1669, 0.5471], ["Ga", 0.3328, 0.4993, 0.5472], ["Ga", 0.4999, 0.8334, 0.5476], ["Ga", 0.4999, 0.3334, 0.5463], ["Ga", 0.6663, 0.6672, 0.5473], ["Ga", 0.8329, 0.0003, 0.5474], ["Ga", 0.6657, 0.1651, 0.5476], ["Ga", 0.8324, 0.5001, 0.5474], ["Ga", 0.9971, 0.8334, 0.5467], ["Ga", 0.9993, 0.3328, 0.5473], ["N", 0.0, 0.5, 0.5332], ["N", 0.1667, 0.8333, 0.5332], ["N", 0.0, 0.0, 0.5332], ["N", 0.1667, 0.3333, 0.5332], ["N", 0.3333, 0.6667, 0.5332], ["N", 0.3333, 0.1667, 0.5332], ["N", 0.5, 0.5, 0.5332], ["N", 0.6667, 0.8333, 0.5332], ["N", 0.5, 0.0, 0.5332], ["N", 0.6667, 0.3333, 0.5332], ["N", 0.8333, 0.6667, 0.5332], ["N", 0.8333, 0.1667, 0.5332], ["Ga", 0.0, 0.5, 0.4911], ["Ga", 0.1667, 0.8333, 0.4911], ["Ga", 0.0, 0.0, 0.4911], ["Ga", 0.1667, 0.3333, 0.4911], ["Ga", 0.3333, 0.6667, 0.4911], ["Ga", 0.3333, 0.1667, 0.4911], ["Ga", 0.5, 0.5, 0.4911], ["Ga", 0.6667, 0.8333, 0.4911], ["Ga", 0.5, 0.0, 0.4911], ["Ga", 0.6667, 0.3333, 0.4911], ["Ga", 0.8333, 0.6667, 0.4911], ["Ga", 0.8333, 0.1667, 0.4911], ["N", 0.1667, 0.6667, 0.4774], ["N", 0.3333, 1.0, 0.4774], ["N", 0.1667, 0.1667, 0.4774], ["N", 0.3333, 0.5, 0.4774], ["N", 0.5, 0.8333, 0.4774], ["N", 0.5, 0.3333, 0.4774], ["N", 0.6667, 0.6667, 0.4774], ["N", 0.8333, 1.0, 0.4774], ["N", 0.6667, 0.1667, 0.4774], ["N", 0.8333, 0.5, 0.4774], ["N", 0.0, 0.8333, 0.4774], ["N", 1.0, 0.3333, 0.4774], ["Ga", 0.1667, 0.6667, 0.4353], ["Ga", 0.3333, 1.0, 0.4353], ["Ga", 0.1667, 0.1667, 0.4353], ["Ga", 0.3333, 0.5, 0.4353], ["Ga", 0.5, 0.8333, 0.4353], ["Ga", 0.5, 0.3333, 0.4353], ["Ga", 0.6667, 0.6667, 0.4353], ["Ga", 0.8333, 1.0, 0.4353], ["Ga", 0.6667, 0.1667, 0.4353], ["Ga", 0.8333, 0.5, 0.4353], ["Ga", 0.0, 0.8333, 0.4353], ["Ga", 1.0, 0.3333, 0.4353], ["N", 0.0, 0.5, 0.4216], ["N", 0.1667, 0.8333, 0.4216], ["N", 0.0, 0.0, 0.4216], ["N", 0.1667, 0.3333, 0.4216], ["N", 0.3333, 0.6667, 0.4216], ["N", 0.3333, 0.1667, 0.4216], ["N", 0.5, 0.5, 0.4216], ["N", 0.6667, 0.8333, 0.4216], ["N", 0.5, 0.0, 0.4216], ["N", 0.6667, 0.3333, 0.4216], ["N", 0.8333, 0.6667, 0.4216], ["N", 0.8333, 0.1667, 0.4216], ["Ga", 0.0, 0.5, 0.3796], ["Ga", 0.1667, 0.8333, 0.3796], ["Ga", 0.0, 0.0, 0.3796], ["Ga", 0.1667, 0.3333, 0.3796], ["Ga", 0.3333, 0.6667, 0.3796], ["Ga", 0.3333, 0.1667, 0.3796], ["Ga", 0.5, 0.5, 0.3796], ["Ga", 0.6667, 0.8333, 0.3796], ["Ga", 0.5, 0.0, 0.3796], ["Ga", 0.6667, 0.3333, 0.3796], ["Ga", 0.8333, 0.6667, 0.3796], ["Ga", 0.8333, 0.1667, 0.3796], ["N", 0.1667, 0.6667, 0.3658], ["N", 0.3333, 1.0, 0.3658], ["N", 0.1667, 0.1667, 0.3658], ["N", 0.3333, 0.5, 0.3658], ["N", 0.5, 0.8333, 0.3658], ["N", 0.5, 0.3333, 0.3658], ["N", 0.6667, 0.6667, 0.3658], ["N", 0.8333, 1.0, 0.3658], ["N", 0.6667, 0.1667, 0.3658], ["N", 0.8333, 0.5, 0.3658], ["N", 0.0, 0.8333, 0.3658], ["N", 1.0, 0.3333, 0.3658], ["H", 0.3333, 1.0, 0.3439], ["H", 0.1667, 0.1667, 0.3439], ["H", 0.3333, 0.5, 0.3439], ["H", 0.5, 0.8333, 0.3439], ["H", 0.6667, 0.6667, 0.3439], ["H", 0.6667, 0.1667, 0.3439], ["H", 0.8333, 0.5, 0.3439], ["H", 0.0, 0.8333, 0.3439], ["H", 1.0, 0.3333, 0.3439], ["Ga", 0.0059, 0.5025, 0.0003], ["Ga", 0.1707, 0.8365, 0.0012], ["Ga", 0.0045, 0.0035, 0.9997], ["Ga", 0.1714, 0.3371, 0.9997], ["Ga", 0.3379, 0.6705, 0.0026], ["Ga", 0.3367, 0.1703, 0.0006], ["Ga", 0.5035, 0.5026, 0.9986], ["Ga", 0.6708, 0.8337, 0.9997], ["Ga", 0.5044, 0.0036, 0.0003], ["Ga", 0.6775, 0.3423, 0.0004], ["Ga", 0.8403, 0.6698, 0.0004], ["Ga", 0.8343, 0.165, 0.0014], ["N", 0.1695, 0.6691, 0.0146], ["N", 0.3376, 0.0038, 0.0142], ["N", 0.1704, 0.1707, 0.0136], ["N", 0.3372, 0.5017, 0.0137], ["N", 0.5073, 0.8388, 0.014], ["N", 0.506, 0.3377, 0.0133], ["N", 0.671, 0.6672, 0.0134], ["N", 0.8369, 0.9997, 0.0141], ["N", 0.67, 0.1704, 0.0138], ["N", 0.8414, 0.5053, 0.0144], ["N", 0.0045, 0.8376, 0.014], ["N", 0.0035, 0.3335, 0.0137], ["Ga", 0.1664, 0.6668, 0.0562], ["Ga", 0.334, 0.0007, 0.0559], ["Ga", 0.1669, 0.1672, 0.0556], ["Ga", 0.3339, 0.4995, 0.0557], ["Ga", 0.5018, 0.8348, 0.0559], ["Ga", 0.501, 0.3344, 0.0553], ["Ga", 0.667, 0.6665, 0.0554], ["Ga", 0.8338, 0.9995, 0.0558], ["Ga", 0.6668, 0.1672, 0.0558], ["Ga", 0.8344, 0.5008, 0.056], ["Ga", 0.0003, 0.8339, 0.0558], ["Ga", 0.0008, 0.3335, 0.0557], ["N", 0.0, 0.5, 0.0695], ["N", 0.1667, 0.8333, 0.0695], ["N", 0.0, 0.0, 0.0695], ["N", 0.1667, 0.3333, 0.0695], ["N", 0.3333, 0.6667, 0.0695], ["N", 0.3333, 0.1667, 0.0695], ["N", 0.5, 0.5, 0.0695], ["N", 0.6667, 0.8333, 0.0695], ["N", 0.5, 0.0, 0.0695], ["N", 0.6667, 0.3333, 0.0695], ["N", 0.8333, 0.6667, 0.0695], ["N", 0.8333, 0.1667, 0.0695], ["Ga", 0.0, 0.5, 0.1116], ["Ga", 0.1667, 0.8333, 0.1116], ["Ga", 0.0, 0.0, 0.1116], ["Ga", 0.1667, 0.3333, 0.1116], ["Ga", 0.3333, 0.6667, 0.1116], ["Ga", 0.3333, 0.1667, 0.1116], ["Ga", 0.5, 0.5, 0.1116], ["Ga", 0.6667, 0.8333, 0.1116], ["Ga", 0.5, 0.0, 0.1116], ["Ga", 0.6667, 0.3333, 0.1116], ["Ga", 0.8333, 0.6667, 0.1116], ["Ga", 0.8333, 0.1667, 0.1116], ["N", 0.1667, 0.6667, 0.1253], ["N", 0.3333, 1.0, 0.1253], ["N", 0.1667, 0.1667, 0.1253], ["N", 0.3333, 0.5, 0.1253], ["N", 0.5, 0.8333, 0.1253], ["N", 0.5, 0.3333, 0.1253], ["N", 0.6667, 0.6667, 0.1253], ["N", 0.8333, 1.0, 0.1253], ["N", 0.6667, 0.1667, 0.1253], ["N", 0.8333, 0.5, 0.1253], ["N", 0.0, 0.8333, 0.1253], ["N", 1.0, 0.3333, 0.1253], ["Ga", 0.1667, 0.6667, 0.1674], ["Ga", 0.3333, 1.0, 0.1674], ["Ga", 0.1667, 0.1667, 0.1674], ["Ga", 0.3333, 0.5, 0.1674], ["Ga", 0.5, 0.8333, 0.1674], ["Ga", 0.5, 0.3333, 0.1674], ["Ga", 0.6667, 0.6667, 0.1674], ["Ga", 0.8333, 1.0, 0.1674], ["Ga", 0.6667, 0.1667, 0.1674], ["Ga", 0.8333, 0.5, 0.1674], ["Ga", 0.0, 0.8333, 0.1674], ["Ga", 1.0, 0.3333, 0.1674], ["N", 0.0, 0.5, 0.1811], ["N", 0.1667, 0.8333, 0.1811], ["N", 0.0, 0.0, 0.1811], ["N", 0.1667, 0.3333, 0.1811], ["N", 0.3333, 0.6667, 0.1811], ["N", 0.3333, 0.1667, 0.1811], ["N", 0.5, 0.5, 0.1811], ["N", 0.6667, 0.8333, 0.1811], ["N", 0.5, 0.0, 0.1811], ["N", 0.6667, 0.3333, 0.1811], ["N", 0.8333, 0.6667, 0.1811], ["N", 0.8333, 0.1667, 0.1811], ["Ga", 0.0, 0.5, 0.2232], ["Ga", 0.1667, 0.8333, 0.2232], ["Ga", 0.0, 0.0, 0.2232], ["Ga", 0.1667, 0.3333, 0.2232], ["Ga", 0.3333, 0.6667, 0.2232], ["Ga", 0.3333, 0.1667, 0.2232], ["Ga", 0.5, 0.5, 0.2232], ["Ga", 0.6667, 0.8333, 0.2232], ["Ga", 0.5, 0.0, 0.2232], ["Ga", 0.6667, 0.3333, 0.2232], ["Ga", 0.8333, 0.6667, 0.2232], ["Ga", 0.8333, 0.1667, 0.2232], ["N", 0.1667, 0.6667, 0.2369], ["N", 0.3333, 1.0, 0.2369], ["N", 0.1667, 0.1667, 0.2369], ["N", 0.3333, 0.5, 0.2369], ["N", 0.5, 0.8333, 0.2369], ["N", 0.5, 0.3333, 0.2369], ["N", 0.6667, 0.6667, 0.2369], ["N", 0.8333, 1.0, 0.2369], ["N", 0.6667, 0.1667, 0.2369], ["N", 0.8333, 0.5, 0.2369], ["N", 0.0, 0.8333, 0.2369], ["N", 1.0, 0.3333, 0.2369], ["H", 0.3333, 1.0, 0.2588], ["H", 0.1667, 0.1667, 0.2588], ["H", 0.3333, 0.5, 0.2588], ["H", 0.5, 0.8333, 0.2588], ["H", 0.6667, 0.6667, 0.2588], ["H", 0.6667, 0.1667, 0.2588], ["H", 0.8333, 0.5, 0.2588], ["H", 0.0, 0.8333, 0.2588], ["H", 1.0, 0.3333, 0.2588], ["O", 0.7413, 0.8589, 0.76], ["Pr", 0.915, 0.0526, 0.7317], ["O", 0.8394, 0.8669, 0.6952], ["Pr", 0.2439, 0.3055, 0.8455], ["O", 0.4434, 0.4821, 0.7419], ["O", 0.0221, 0.687, 0.686], ["O", 0.6585, 0.2423, 0.8037], ["O", 0.9329, 0.5768, 0.7501], ["O", 0.9666, 0.481, 0.6427], ["O", 0.4422, 0.2818, 0.8565], ["O", 0.711, 0.0288, 0.7085], ["O", 0.011, 0.6876, 0.9105], ["O", 0.6315, 0.3214, 0.7476], ["O", 0.8316, 0.8656, 0.8599], ["Sc", 0.1638, 0.7197, 0.8786], ["O", 0.173, 0.3398, 0.9587], ["O", 0.3088, 0.3388, 0.9006], ["Sc", 0.1741, 0.1822, 0.6658], ["O", 0.6775, 0.8497, 0.6425], ["Pr", 0.8811, 0.7504, 0.7689], ["O", 0.6885, 0.8306, 0.9602], ["O", 0.786, 0.542, 0.802], ["O", 0.5508, 0.6383, 0.9036], ["O", 0.8598, 0.8408, 0.9135], ["O", 0.8998, 0.3653, 0.91], ["Sc", 0.025, 0.8435, 0.9371], ["Sc", 0.8024, 0.4081, 0.7724], ["O", 0.3168, 0.866, 0.7259], ["O", 0.9906, 0.4449, 0.7991], ["Sc", 0.2637, 0.019, 0.7217], ["O", 0.3477, 0.1924, 0.7484], ["O", 0.1421, 0.3219, 0.6422], ["Pr", 0.5223, 0.8174, 0.7424], ["Sc", 0.8138, 0.008, 0.6671], ["O", 0.3446, 0.1854, 0.9608], ["O", 0.3088, 0.9904, 0.795], ["Sc", 0.7108, 0.0991, 0.7909], ["O", 0.1591, 0.0175, 0.9092], ["O", 0.6439, 0.5525, 0.8569], ["Sc", 0.0293, 0.3119, 0.7772], ["O", 0.9821, 0.8994, 0.807], ["O", 0.5113, 0.4829, 0.6393], ["O", 0.835, 0.1493, 0.9618], ["O", 0.1098, 0.7207, 0.8028], ["Sc", 0.7853, 0.4805, 0.6629], ["O", 0.6468, 0.3109, 0.641], ["Sc", 0.1509, 0.9013, 0.8254], ["Sc", 0.329, 0.345, 0.7702], ["Pr", 0.8196, 0.2236, 0.8702], ["O", 0.9903, 0.996, 0.6439], ["O", 0.4401, 0.974, 0.6437], ["Pr", 0.5799, 0.6458, 0.6704], ["O", 0.0012, 0.483, 0.9612], ["O", 0.8275, 0.3565, 0.6944], ["O", 0.4487, 0.3227, 0.8005], ["O", 0.3424, 0.6877, 0.9637], ["O", 0.5075, 0.5241, 0.9591], ["O", 0.702, 0.9988, 0.8305], ["Sc", 0.972, 0.836, 0.6727], ["O", 0.834, 0.1676, 0.6428], ["Sc", 0.9905, 0.3349, 0.6653], ["O", 0.4958, 0.2102, 0.905], ["Sc", 0.8682, 0.5073, 0.9333], ["Sc", 0.9827, 0.3094, 0.9413], ["O", 0.3304, 0.7114, 0.7764], ["Sc", 0.2778, 0.4518, 0.7139], ["Sc", 0.2304, 0.8264, 0.7676], ["O", 0.2855, 0.9116, 0.8619], ["O", 0.5647, 0.0413, 0.7611], ["O", 0.1561, 0.0049, 0.6878], ["O", 0.1588, 0.5829, 0.8494], ["O", 0.8327, 0.6711, 0.644], ["Sc", 0.4735, 0.1552, 0.6587], ["Sc", 0.1904, 0.1837, 0.9354], ["O", 0.6924, 0.3543, 0.9606], ["Sc", 0.9438, 0.5586, 0.8284], ["Pr", 0.3433, 0.5431, 0.9279], ["Sc", 0.6201, 0.3946, 0.8281], ["O", 0.8416, 0.2542, 0.7549], ["O", 0.6625, 0.4993, 0.6933], ["Sc", 0.3261, 0.092, 0.8785], ["O", 0.3538, 0.6596, 0.6429], ["O", 0.9984, 0.1734, 0.6883], ["Sc", 0.3347, 0.8328, 0.9427], ["O", 0.9143, 0.1197, 0.7898], ["O", 0.4901, 0.1631, 0.7015], ["Sc", 0.8286, 0.6828, 0.878], ["O", 0.0037, 0.1575, 0.9152], ["O", 0.4168, 0.6658, 0.7035], ["O", 0.9997, 0.7269, 0.8544], ["O", 0.1598, 0.0691, 0.8527], ["Sc", 0.4737, 0.1686, 0.7784], ["O", 0.7925, 0.4045, 0.8519], ["O", 0.33, 0.3306, 0.693], ["Sc", 0.6824, 0.6629, 0.9384], ["Sc", 0.9991, 0.0223, 0.8833], ["Sc", 0.5203, 0.196, 0.9451], ["Sc", 0.8921, 0.9996, 0.8237], ["Sc", 0.6789, 0.1878, 0.7214], ["O", 0.2212, 0.4048, 0.8023], ["Sc", 0.9784, 0.5334, 0.7123], ["O", 0.0993, 0.8952, 0.7486], ["O", 0.8563, 0.6729, 0.9603], ["O", 0.3154, 0.1611, 0.6401], ["Sc", 0.5308, 0.4192, 0.8902], ["Sc", 0.5074, 0.3573, 0.7177], ["O", 0.99, 0.1672, 0.8539], ["Pr", 0.6098, 0.8296, 0.8706], ["O", 0.1286, 0.4964, 0.698], ["O", 0.1488, 0.3069, 0.7462], ["O", 0.3205, 0.7343, 0.9059], ["O", 0.492, 0.011, 0.96], ["Pr", 0.2776, 0.739, 0.6777], ["O", 0.7198, 0.5311, 0.911], ["O", 0.0171, 0.0091, 0.9599], ["Sc", 0.8207, 0.993, 0.9358], ["O", 0.717, 0.0092, 0.8998], ["O", 0.177, 0.8408, 0.9614], ["Sc", 0.2018, 0.5889, 0.807]]}, "definitions": "The barrier for holes is the channel's valence edge less the insulator's, and that for electrons is the insulator's conduction edge less the channel's. By our own rule, the glass's valence edge passes over one filled level for every 20 anions, which in oxides usually puts it 0.2 to 0.7 eV under the highest, and with nitrogen can put it further. Its conduction edge passes over up to as many empty levels that are spread over fewer than ten atoms.", "run_times": ["r²SCAN and HSE06 on the channel's crystal in our DFT code (4 atoms): 11 s on 16 vCPUs (Intel Xeon).", "melt, quench and vibrations of the glass with PET-MAD, 6 runs (100 atoms): 1,123 to 3,003 s each on 4 vCPUs (AMD EPYC, Intel Xeon).", "r²SCAN relaxation of the glass in our DFT code, 6 runs (100 atoms): 107 to 487 s each on 16 vCPUs (AMD EPYC, Intel Xeon).", "levels of the glass in our DFT code, once with HSE06 and twice with dielectric-dependent PBE0, 6 runs (100 atoms): 271 to 614 s each on 16 vCPUs (AMD EPYC, Intel Xeon).", "melt and quench of the insulator on the channel with PET-MAD, 10 runs (287 atoms): 831 to 2,066 s each on 16 vCPUs (AMD EPYC).", "r²SCAN relaxation of the stack in our DFT code, 10 runs (377 atoms): 395 to 1,135 s each on 16 vCPUs (AMD EPYC, Intel Xeon)."]}